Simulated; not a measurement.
{"formula": "Sr2CuRuO6", "space_group": "I4/m", "property": "plasma frequency and Fermi velocity", "method": {"name": "r²SCAN+U (U = 3 eV on Cu)", "program": "The DFT code and BoltzTraP2 26.3.1", "known_error": "In our tests on 28 metals, its plasma frequencies missed the measured ones by 13% in the median and were mostly too high, most of all in the magnets Fe and FeSn, at 1.7 and 2.6 times the measured."}, "notes": ["BoltzTraP2 interpolated the bands from 242 irreducible k-points. The sums over the Fermi surface are at 300 K, without spin–orbit coupling. The plasma frequency is Drude's, unscreened. All electrons are taken to have one mean free path λ, which isn't calculated. Correlations that make electrons heavier are left out.", "These figures depend on the U, and this method can leave a real Mott insulator metallic.", "These are the figures of the magnetic order that is given, and can change much with that order.", "The remaining notes are on the crystal's structure and ground state.", "r²SCAN+U can choose the wrong magnetic order, or give one to a crystal that really has none."], "caution": "The crystal's structure or ground state is in some doubt; see the notes after the results.", "values": {"plasma_frequency_eV": 1.46, "rms_fermi_velocity_1e5_m_per_s": 1.43, "resistivity_times_mean_free_path_1e-16_ohm_m2": 35.9, "lowest_plasma_frequency_eV": 1.3, "highest_plasma_frequency_eV": 1.54, "resistivity_times_mean_free_path_along_best_axis_1e-16_ohm_m2": 34.7, "resistivity_times_mean_free_path_along_worst_axis_1e-16_ohm_m2": 38.7, "spin_polarisation_of_current_percent": 100}, "structure": {"cell": {"a": 5.346, "c": 8.499}, "sites": [["Sr", "4d", 0, 0.5, 0.25], ["Cu", "2a", 0, 0, 0], ["Ru", "2b", 0, 0, 0.5], ["O", "4e", 0, 0, 0.2728], ["O", "8h", 0.1994, 0.3074, 0]], "relaxed_in": "r²SCAN+U (U = 3 eV on Cu)", "starting_structure": "a calculated one from the Alexandria database"}, "ground_state": {"method": "r²SCAN+U", "program": "dft", "energy_above_hull_meV_per_atom": 15, "magnetic_order": "ferrimagnetic"}, "notes_on_the_results": {"notes": ["The plasma frequency is 1.54 eV in the ab plane and 1.30 along c, with a root mean square of 1.46.", "The resistivity times λ is 34.7 × 10⁻¹⁶ Ω m² in the ab plane and 38.7 along c, with a harmonic mean of 35.9.", "The mean plasma frequency is 1.46 eV for the majority spin and 0.00 eV for the minority spin, which add in squares. In these sums the two spins have 0.49 and 0.00 states per eV and atom. With one relaxation time, the current's spin polarisation is 100%, in favour of the majority spin.", "The remaining notes are on the crystal's structure and ground state.", "The Cu and Ru ions lie on a symmetry axis and, by a rough count from the net moment, may have their d level partly filled. Uniform strains that split it led to no clearly lower state, but no run started from a Jahn–Teller distortion that alternates from ion to ion. So r²SCAN+U could have missed a gap that needs such a distortion, or an order of the orbitals or charges.", "The crystal comes out as a metal with its U, which suits insulators: a U favours moments, and an order of charges or orbitals that would open a gap can be missed.", "The ground state leaves out spin–orbit coupling, which is strong on Ru, and can change or remove the moments, and with them the order and any gap."]}, "run_times": {"this_property": ["r²SCAN+U single point with band energies, 3 runs (10 atoms, 9×9×9 k-mesh, spin-polarised): from 13 s (bands at 242 k-points) to 31 s (bands at 320 k-points) on 16 vCPUs (AMD EPYC), summing to 61 s.", "BoltzTraP2, band interpolation and Boltzmann transport, 2 runs (10 atoms, 5 bands): 4 s (242 irreducible k-points) and 6 s (87 irreducible k-points) on 4 vCPUs (Intel Xeon).", "Together these used 17 vCPU-minutes."]}}